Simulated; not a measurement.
{"formula": "HfTi4Nb", "space_group": "P2_1/m", "property": "altermagnetism and spin splitting", "method": {"name": "r²SCAN", "program": "dft", "known_error": "Its classing of a given order agreed with a second analysis for all 137 antiferromagnets in our tests, so it is as sure as the calculated order and structure."}, "notes": ["The values leave out spin–orbit coupling.", "The remaining notes are on the crystal's structure and ground state.", "r²SCAN can give a metal moments that are too large, or that the real one lacks, and can choose the wrong order."], "caution": "The crystal's structure or ground state is in some doubt; see the notes after the results.", "structure": {"cell": {"a": 7.522, "b": 3.303, "c": 9.365, "beta": 107.18}, "sites": [["Hf", "2e", 0.1833, 0.25, 0.0525], ["Ti", "2e", 0.4651, 0.25, 0.8711], ["Ti", "2e", 0.513, 0.25, 0.3762], ["Ti", "2e", 0.81, 0.25, 0.6814], ["Ti", "2e", 0.8605, 0.25, 0.2206], ["Nb", "2e", 0.1622, 0.25, 0.5452]], "relaxed_in": "r²SCAN", "starting_structure": "a calculated one from the Alexandria database"}, "values": {"is_altermagnet": false, "largest_spin_moment_within_a_sphere_μB": 0.91}, "ground_state": {"method": "r²SCAN", "program": "dft", "energy_above_hull_meV_per_atom": 82, "magnetic_order": "antiferromagnetic"}, "notes_on_the_results": {"notes": ["In the calculated order, spins are opposed in half of the Ti1–Ti1 pairs at 2.84 Å and in half of the Ti2–Ti3 pairs at 2.85 Å. An element's sites are numbered as they come in the structure. The real crystal's pattern can be another.", "It isn't an altermagnet, since a translation takes one spin's atoms to the other's, which makes the two spins' bands the same at every k-point. None of the orders that were searched is one.", "The remaining notes are on the crystal's structure and ground state.", "In its magnetic order, a distortion strains the crystal by up to 0.3% and shifts atoms by up to 0.04 Å, which is averaged out in the structure that is given."]}}